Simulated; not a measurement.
{"property": "migration barrier, by several methods", "host": "Al2O3", "host_structure": "θ-phase", "defect": "interstitial H", "charge": 1, "unpaired_electrons": 0, "definition": "The highest point of the lowest path that was found on which the guest can travel without end in at least one direction, counted from the defect's lowest form (a form is a relaxed local minimum), at a fixed charge and spin. As for diffusion in equilibrium, the path needn't pass through that form, though a guest that starts there has to get out of it first. The guest may take a host atom's site while that atom stays beside it (within 3.3 Å for the lowest form, unless the path has a lower one, and about 4.7 Å on the way, or 0.3 Å more in the larger cell). It leaves out the energy to form the defect, and any trapping at others. That path is r²SCAN's, for travel along [0 1 0]. A rough first look in r²SCAN tried the charges +1 and −1. This one was taken as the lowest of those over part of the gap. It needn't be the stable one at a given Fermi level.", "in_every_method": "The structures are r²SCAN's, in fixed supercells on the host's r²SCAN lattice, and the other methods' values are at those. A method shares the doubts of those that it builds on. There is no zero-point, thermal or spin–orbit term, and the two functionals have no added dispersion term. The values are for supercells with no spin polarisation, and a state with opposite moments on two parts of the defect can be lower. A charged cell has a uniform background, and no correction, which would nearly cancel in a barrier.", "check_against_measurements": "The only measured barriers of interstitials in oxides were of H, Li and He in TiO₂, SnO₂ and In₂O₃. The methods agreed far better with each other than with those. The search can miss a lower form or path, which no later method would mend, and a measured barrier can include trapping or be along a harder direction.", "methods": [{"method": "r²SCAN", "program": "dft", "how": "Plane-wave PAW DFT, on the host's r²SCAN lattice, with the supercell fixed and all atoms free. Forms were relaxed from many starts and joined by climbing-image elastic bands, in r²SCAN at 420 eV, in 100 sites with one mean-value k-point. The search then went on from its low forms and hops in 240 sites with the Γ point. In all it took 108 relaxations and 65 bands in r²SCAN. r²SCAN's barrier is from single points on the deciding structures, at 520 eV with one mean-value k-point. Those runs were made earlier, and aren't among the times below.", "known_error": "It missed 5 measured barriers in oxides by 0.42 eV on average (at worst 1.16 too low).", "barrier_eV": 0.32}, {"method": "HSE06", "program": "dft", "how": "r²SCAN's value, plus the change from r²SCAN to HSE06 in self-consistent single points, in 100 sites at 520 eV with one mean-value k-point.", "known_error": "It missed 5 measured barriers in oxides by 0.44 eV on average (at worst 1.17 too low).", "barrier_eV": 0.35}, {"method": "RPA+ on r²SCAN's orbitals", "program": "dft", "how": "r²SCAN's value, plus the change from r²SCAN to exact exchange with random-phase correlation and a local short-range correction, evaluated once on r²SCAN's orbitals. That is for the whole cell of 100 sites at 500 eV, without the cores' correlation, at the one k-point (½, ½, 0).", "known_error": "It missed 5 measured barriers in oxides by 0.47 eV on average (at worst 1.16 too low). Another k-point moved its change by up to 0.24 eV in a test with a small gap, and by 0.03 or less in four others.", "barrier_eV": 0.38, "each_run_with_its_scf": ["7.8 minutes on 32 vCPUs, with 18 GiB", "11.9 minutes on 32 vCPUs, with 18 GiB"]}, {"method": "RPA+ on HSE06's orbitals", "program": "dft", "how": "HSE06's value, plus the change from HSE06 to exact exchange with random-phase correlation and a local short-range correction, evaluated once on HSE06's orbitals. That is for the whole cell of 100 sites at 500 eV, without the cores' correlation, at the one k-point (½, ½, 0).", "known_error": "It missed 5 measured barriers in oxides by 0.47 eV on average (at worst 1.16 too low). Other k-points moved its change by up to 0.05 eV in five hops in Si and Ge.", "barrier_eV": 0.38, "each_run_with_its_scf": ["11.8 minutes on 32 vCPUs, with 27 GiB", "12.4 minutes on 32 vCPUs, with 27 GiB"]}, {"method": "CCSD(T) embedded in RPA+", "program": "dft", "how": "The value in RPA+ on HSE06's orbitals, plus the change when coupled cluster with singles, doubles and perturbative triples replaces it for 56 electrons on and around 1 H, 7 O and 6 Al, in the same cell and at the same k-point. It keeps about 8 to 11 virtual natural orbitals for each occupied one, with an MP2 correction for more. The rest of the crystal stays in RPA+.", "known_error": "It missed 5 measured barriers in oxides by 0.46 eV on average (at worst 1.13 too low). A larger region or more virtual orbitals moved it by up to 0.03 eV in five simple closed-shell hops.", "barrier_eV": 0.37, "each_run_with_its_scf_and_rpa": ["30.3 minutes on 32 vCPUs, with 37 GiB", "35.4 minutes on 32 vCPUs, with 37 GiB"]}], "warnings_in_those_runs": {"correlation_precision": "With these settings, the correlated method runs partly below double precision."}, "structures": {"about": "r²SCAN's places in the smaller cell, in Å, of the atoms near the change, at the minimum and then at the saddle, where like atoms are paired by nearness. The saddle needn't lie beside the minimum, so the arrows needn't show a single hop, and an atom's periodic image may be nearer to the guest than the place that is shown. A star marks CCSD(T)'s region.", "unit_cell_ang": [[11.807, 0.0, 0.0], [0.0, 2.909, 0.0], [-1.365, 0.0, 5.451]], "supercell_ang": [[4.539, -7.273, 5.451], [-4.539, -7.273, -5.451], [2.729, 0.0, -10.903]], "atoms": ["H* 0.00 0.00 0.00 → 0.19 0.72 -0.32", "O* -0.96 0.00 0.16 → -0.83 0.15 0.13", "O* 1.37 1.42 -0.88 → 1.21 1.29 -0.76", "O* 1.37 -1.43 -0.88 → 1.40 -1.49 -0.91", "Al* -1.51 0.00 -1.61 → -1.48 0.01 -1.55", "Al* 1.85 1.47 0.82 → 1.87 1.44 0.91", "Al* 1.73 0.00 -2.06 → 1.72 -0.07 -2.08", "Al* -1.35 1.53 1.48 → -1.33 1.51 1.44", "Al* 1.85 -1.48 0.82 → 1.82 -1.48 0.79", "O* 0.49 1.43 2.01 → 0.51 1.46 2.07", "O* -0.12 0.00 -2.70 → -0.13 -0.02 -2.70", "O* 0.49 -1.44 2.01 → 0.50 -1.45 2.02", "Al* -1.35 -1.54 1.48 → -1.31 -1.49 1.44", "O* -1.03 2.91 0.28 → -1.01 2.93 0.27", "Al -1.41 2.92 -1.43 → -1.43 2.93 -1.43", "O 2.76 0.00 1.10 → 2.77 -0.04 1.11", "O -2.38 1.48 -1.73 → -2.38 1.48 -1.75", "O -1.49 0.00 2.72 → -1.48 0.00 2.71", "O -1.03 -2.91 0.28 → -1.01 -2.90 0.27", "Al 1.70 2.90 -2.04 → 1.69 2.93 -2.08", "O -0.12 2.90 -2.67 → -0.12 2.89 -2.66", "O -2.38 -1.49 -1.73 → -2.37 -1.47 -1.72"]}, "run_times": ["r²SCAN single point, in the DFT code, 2 runs (101 atoms): 7 s each on 16 vCPUs (AMD EPYC).", "HSE06 single point, in the DFT code, 2 runs (101 atoms): 31 s each on 16 vCPUs (AMD EPYC).", "RPA+ single point on r²SCAN's orbitals, in the DFT code, 2 runs (101 atoms): 469 to 715 s each on 32 vCPUs (AMD EPYC, Intel Xeon).", "RPA+ single point on HSE06's orbitals, in the DFT code, 2 runs (101 atoms): 708 to 747 s each on 32 vCPUs (AMD EPYC).", "CCSD(T) within RPA+ single point on HSE06's orbitals, in the DFT code, 2 runs (101 atoms): 1,820 to 2,127 s each on 32 vCPUs (AMD EPYC)."]}